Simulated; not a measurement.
{"formula": "Cs4Mo5O15(P2O7)", "space_group": "C222_1", "property": "Bader charges", "method": {"name": "r²SCAN, with Bader's analysis of the density", "program": "our DFT code", "known_error": "In our tests on over 100 crystals, our DFT code's and VASP's mean charges of an element differed by 0.01 e in the median, and by about 0.3 e at most, in perchlorates, where our DFT code's match a calculation with all the electrons."}, "notes": ["Sites are numbered by element in the order of the structure's list, and are given only where an element's atoms differ by 0.05 e or more.", "A Bader charge is not an oxidation state: in a salt it's usually smaller, and in an alloy it also counts how the atoms share the space.", "Our own script averages the atoms' charges, and gives any maximum of the density on a bond between two like atoms of a non-metal or metalloid to those atoms.", "The remaining notes are on the crystal's structure and ground state.", "In a wide-gap oxide of Ti, V, Nb, Ta, Mo or W, the gap in r²SCAN is typically 0 to 15% below the measured edge of absorption, by our tests."], "values": {"mean_charges_e": {"Cs": 0.93, "Mo": 2.78, "P": 3.88, "O": -1.15}, "charges_of_unlike_sites_e": {"O1": -1.11, "O2": -1.61, "O3": -1.08, "O4": -0.92, "O5": -1.1, "O6": -1.53, "O7": -0.9, "O8": -0.94, "O9": -1.53, "O10": -1.54, "O11": -0.91, "O12": -0.9}, "mean_basin_volumes_Å3": {"Cs": 37.4, "Mo": 9.5, "P": 2.8, "O": 16.9}}, "structure": {"cell": {"a": 6.647, "b": 20.632, "c": 18.078}, "sites": [["Cs", "4a", 0.0268, 0, 0], ["Cs", "4b", 0, 0.0892, 0.25], ["Cs", "8c", 0.0167, 0.269, 0.9028], ["Mo", "4b", 0, 0.2714, 0.25], ["Mo", "8c", 0.0095, 0.4773, 0.6468], ["Mo", "8c", 0.0589, 0.3645, 0.0968], ["P", "8c", 0.219, 0.0886, 0.7633], ["O", "4b", 0, 0.5421, 0.25], ["O", "4b", 0, 0.8812, 0.25], ["O", "8c", 0.037, 0.4512, 0.4192], ["O", "8c", 0.1208, 0.3224, 0.4515], ["O", "8c", 0.1467, 0.2976, 0.1641], ["O", "8c", 0.1687, 0.3564, 0.302], ["O", "8c", 0.1745, 0.4208, 0.6133], ["O", "8c", 0.1765, 0.2193, 0.2859], ["O", "8c", 0.1898, 0.4273, 0.1875], ["O", "8c", 0.2022, 0.0292, 0.8109], ["O", "8c", 0.2193, 0.4468, 0.8795], ["O", "8c", 0.2336, 0.1379, 0.5409]], "relaxed_in": "r²SCAN", "starting_structure": "a measured one from the Crystallography Open Database"}, "ground_state": {"method": "r²SCAN", "program": "our DFT code", "energy_above_hull_meV_per_atom": 0, "magnetic_order": "none"}, "notes_on_the_results": {"notes": ["The basins leave out 7% of the cell, where the density is under 0.001 electrons per bohr³."]}, "run_times": {"this_property": ["Our DFT code, r²SCAN single point with Bader charges (66 atoms, 40 k-points): 2.2 min on 16 vCPUs (Intel Xeon)."]}}